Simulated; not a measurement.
{"formula": "SrHfO3", "space_group": "I4/mcm", "property": "Bader charges", "method": {"name": "r²SCAN, with Bader's analysis of the density", "program": "our DFT code", "known_error": "In our tests on over 100 crystals, our DFT code's and VASP's mean charges of an element differed by 0.01 e in the median, and by about 0.3 e at most, in perchlorates, where our DFT code's match a calculation with all the electrons."}, "notes": ["A Bader charge is not an oxidation state: in a salt it's usually smaller, and in an alloy it also counts how the atoms share the space.", "Our own script averages the atoms' charges, and gives any maximum of the density on a bond between two like atoms of a non-metal or metalloid to those atoms.", "The values leave out spin–orbit coupling.", "The remaining notes are on the crystal's structure and ground state.", "A real form can lie above another if it is made at high pressure or temperature. DFT can also misrank two forms, as r²SCAN puts rutile above anatase, and hcp Co above bcc.", "The gap in r²SCAN is typically 20 to 30% too narrow, by our tests.", "With spin–orbit coupling a gap in r²SCAN is usually too narrow, so it needn't be nearer the real one than the gap without."], "caution": "The crystal's structure or ground state is in some doubt; see the notes after the results.", "structure": {"cell": {"a": 5.743, "c": 8.294}, "sites": [["Sr", "4b", 0, 0.5, 0.25], ["Hf", "4c", 0, 0, 0], ["O", "4a", 0, 0, 0.25], ["O", "8h", 0.1959, 0.6959, 0]], "relaxed_in": "r²SCAN", "starting_structure": "a calculated one from the Materials Project"}, "values": {"mean_charges_e": {"Sr": 1.62, "Hf": 2.68, "O": -1.44}, "mean_basin_volumes_Å3": {"Sr": 16.5, "Hf": 9.7, "O": 14.0}}, "ground_state": {"method": "r²SCAN", "program": "our DFT code", "energy_above_hull_meV_per_atom": 7, "magnetic_order": "none"}, "notes_on_the_results": {"notes": ["The remaining notes are on the crystal's structure and ground state.", "The crystal lies 7 meV per atom above another structure of this formula, one from the Materials Project in space group Pnma."]}, "run_times": {"this_property": ["Our DFT code, r²SCAN single point with Bader charges (10 atoms, 7×7×7 k-mesh): 10 s on 4 vCPUs (AMD EPYC)."]}}